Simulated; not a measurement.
{"formula": "WC", "space_group": "P-6m2", "property": "dilute substitutional solute", "of": {"solute": "Ge"}, "method": {"name": "r²SCAN supercell, relaxed in a fixed cell and corrected for its strain", "program": "dft", "known_error": "In pure non-magnetic metals, plain r²SCAN missed 22 measured heats of solution by 0.13 eV on average and up to 0.5, 32 changes of volume by 0.6 Å³ and up to 3.8, with transition metals' the worst, and 18 bindings with a vacancy by 0.07 eV and up to 0.2, and all three heats at saturation were 0.3 to 0.7 eV too high; no compound was checked."}, "notes": ["One atom of Ge took the place of one of C or W in a supercell of 64 atoms that repeats every 9.6 Å, and the atoms were relaxed in the fixed cell. Each of two unlike sites was calculated.", "No site between the atoms was calculated. Each relaxation kept its starting symmetry, so a lower form with less would have been missed. Zero-point motion and the entropy of vibrations are left out.", "The values leave out spin–orbit coupling."], "caution": "Some of these results are doubtful; see the notes after them.", "values": {"replaces": "C", "heat_of_solution_from_its_element_eV": 4.26, "chemical_potential_of_the_replaced_atom_for_that_heat_from_its_element_eV": -0.35, "heat_of_solution_at_saturation_eV": 4.26, "change_of_volume_Å3_per_solute_atom": 11.5}, "structure": {"cell": {"a": 2.912, "c": 2.836}, "sites": [["W", "1a", 0, 0, 0], ["C", "1d", "1/3", "2/3", 0.5]], "relaxed_in": "r²SCAN", "starting_structure": "a measured one from the Crystallography Open Database"}, "ground_state": {"method": "r²SCAN", "program": "dft", "energy_above_hull_meV_per_atom": 0, "magnetic_order": "none"}, "notes_on_the_results": {"notes": ["Its heat of solution on C is 4.26 eV, counted from Ge (space group Fd-3m). That is for the growth of the host that favours the solute most, with a chemical potential, counted from the element at 0 K, of −0.35 eV for C, in equilibrium with elemental W. It would be 5.31 eV on W, in the growth that favours each. None of the compounds of Ge that were calculated would form first in that growth, so the heat at saturation is the same. The higher that is, the less dissolves.", "Relaxing moves the nearest atoms: 6 W by 0.14 Å outwards on average. By the cell's stress and the host's bulk modulus, each atom of Ge would swell the crystal by 11.5 Å³, or 111% of a mean atom's volume. For the fixed cell's strain, 0.16 eV has been taken off its energy there. For so large a misfit, larger cells changed the heats by up to 0.2 eV in our tests. No moment was put on the solute."]}, "run_times": {"this_property": ["Choice of a supercell: 3 s on 16 vCPUs (AMD EPYC).", "r²SCAN single point, 3 runs (2 atoms, 6,912 k-points): 9 to 16 s each on 4 vCPUs (Intel Xeon), summing to 40 s.", "r²SCAN single point, 4 runs (64 atoms): from 45 s (3×3×3 k-mesh, spin-polarised) to 1.9 min (6×6×6 k-mesh) on 16 vCPUs (AMD EPYC), summing to 5.1 min.", "r²SCAN relaxation in a fixed cell, 4 runs (64 atoms, 3×3×3 k-mesh): from 34 s (5 steps) to 39 s (4 steps) on 16 vCPUs (AMD EPYC), summing to 2.5 min.", "Together these used 2.1 vCPU-hours.", "Its runs, timed or not, include those on the perfect crystal, but not any shared ones behind its elements' energies and its competing phases."]}}